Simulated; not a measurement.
{"formula": "Y4InS2", "space_group": "Cmcm", "property": "surface energy and work function", "of": {"face": "(1 3 0)", "termination": "In, with Y at 0.12 Å beneath it as cut"}, "method": {"name": "r²SCAN+rVV10 on a slab", "program": "dft", "known_error": "In our r²SCAN tests, work functions were 0.2 eV too low on average and up to 0.7 (37 faces of 16 crystals), and five elements' mean surface energies within 21% of measurement; compounds' are untested."}, "notes": ["The slab was started in the crystal's magnetic order, and no other was tried at the face.", "The surface stress is rough: in our test on one face of a metal, it went from 0.8 to 1.9 N/m with the mesh and the thickness.", "The cut breaks 6.7 Y–S (2.74 to 2.75 Å), 5.0 Y–In (3.08 to 3.15 Å) and 3.4 Y–Y (3.68 Å) bonds per nm², for the two new faces together.", "The slab is bare and stoichiometric. A learned potential (PET-OMat) chose its cut and starting positions, from which r²SCAN+rVV10 relaxed it. A reconstruction may have been missed, and no other thickness was tried."], "structure": {"cell": {"a": 3.939, "b": 13.114, "c": 13.488}, "sites": [["Y", "4a", 0, 0, 0], ["Y", "4c", 0, 0.4269, 0.25], ["Y", "8f", 0, 0.2663, 0.6158], ["In", "4c", 0, 0.1076, 0.25], ["S", "8f", 0, 0.3661, 0.0582]], "relaxed_in": "r²SCAN+rVV10", "starting_structure": "a calculated one from the Alexandria database", "slab": {"atoms": 56, "thickness_A": 11.7, "surface_cell": {"a": 8.83, "b": 13.49, "gamma": 90.0}}}, "values": {"surface_energy_J_per_m2": 1.01, "work_function_eV": 3.22, "tensile_surface_stress_averaged_over_directions_N_per_m": 1.1, "outer_atoms_move_out_from_slab_middle_A": {"In": 0.01}}, "ground_state": {"method": "r²SCAN+rVV10", "program": "dft", "energy_above_hull_meV_per_atom": 6, "magnetic_order": "none"}, "run_times": {"this_property": ["The learned potential PET-OMat, first guess at the structure, which DFT may not use (14 atoms): 8 s on 4 vCPUs (AMD EPYC).", "The learned potential PET-OMat, screening and relaxations of candidate slabs, 3 runs (at most 96 atoms): from 35 s (1 face) to 3.9 min (14 faces) on 16 vCPUs, summing to 5.1 min.", "r²SCAN+rVV10 relaxation in a fixed cell, 4 runs (spin-polarised, cell with vacuum): from 2.9 min (14 atoms, 60 k-points, 5 steps) to 11 min (56 atoms, 15 k-points, 8 steps) on 16 vCPUs, summing to 22 min.", "r²SCAN+rVV10 single point, 8 runs (spin-polarised): from 76 s (14 atoms, 112 k-points, cell with vacuum) to 13 min (14 atoms, 825 k-points) on 16 vCPUs, summing to 36 min.", "Together these used 17 vCPU-hours.", "These runs were for 4 cuts of its faces together."]}}